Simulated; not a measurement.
{"formula": "Am", "space_group": "P6_3/mmc", "property": "altermagnetism and spin splitting", "method": {"name": "r²SCAN", "program": "dft", "known_error": "Its classing of a given order agreed with a second analysis for all 137 antiferromagnets in our tests, and r²SCAN overstated the largest splitting by 40% in the one metal that we set against photoemission (Yang et al., arXiv:2405.12575)."}, "notes": ["These values belong to the calculated collinear order, which may well not be the real one, and another order would have others.", "The remaining notes are on the crystal's structure and ground state.", "A partly filled 5f shell has several states in r²SCAN, and a calculation can end in one that is up to 0.1 eV per atom above the lowest, with another gap and another ranking of the magnetic orders. In our tests, r²SCAN's volumes for metals with moments on americium ran from 4 to 15% too large. In our tests against measurement, r²SCAN bound trivalent americium too weakly, by about 0.8 eV for each Am atom, and tetravalent by 0.4. So it can make americium divalent where it really isn't.", "The moments on americium are the spins alone, without the orbital moment. In trivalent americium, the usual kind, the orbital moment cancels the spin, so americium may really have no moment.", "DFT can miss strong correlation in the 5f bands of americium, so the real states at the Fermi level may be quite different.", "r²SCAN can give a metal moments that are too large, or that the real one lacks, and can choose the wrong order."], "caution": "The crystal's structure or ground state is in some doubt; see the notes after the results.", "structure": {"cell": {"a": 3.639, "c": 11.775}, "sites": [["Am", "2a", 0, 0, 0], ["Am", "2c", "1/3", "2/3", 0.25]], "relaxed_in": "r²SCAN", "starting_structure": "a measured one from the Crystallography Open Database"}, "values": {"is_altermagnet": true, "largest_spin_moment_within_a_sphere_μB": 7.02, "wave_type": "g", "mean_splitting_in_the_top_1_eV_of_filled_states_eV": 0.006, "mean_splitting_in_the_bottom_1_eV_of_empty_states_eV": 0.064, "largest_splitting_in_those_filled_states_eV": 0.088, "largest_spin_polarisation_of_a_current_percent": 0, "is_clearly_below_other_sorts_of_order": null, "best_other_order_less_best_altermagnet_meV_per_magnetic_atom": 19}, "ground_state": {"method": "r²SCAN", "program": "dft", "energy_above_hull_meV_per_atom": 0, "magnetic_order": "antiferromagnetic"}, "notes_on_the_results": {"notes": ["In the calculated order, spins are opposed in half of the Am1–Am2 pairs at 3.62 Å and in none of the Am1–Am1 pairs at 3.64 Å. An element's sites are numbered as they come in the structure. The real crystal's pattern can be another.", "It is an altermagnet, of g-wave type. No translation or inversion takes one spin's atoms to the other's, but a sixfold screw rotation does. So the two spins' bands are split, with a sign that changes across four surfaces through Γ. Of the orders that were searched, the best that isn't an altermagnet lies 22 meV per Am higher. An order that alternates from cell to cell is no altermagnet. For each of the 3 distinct ways to double the cell, the one that is most like this order was also run, with no atom moved from this order's own relaxed structure. The lowest of those, which alternates across the (001) planes, lies 19 meV per Am higher. The energy that is given for the best other order counts the lowest of the doubled cells too.", "The splittings leave out spin–orbit coupling, and are between each band and the same band of the other spin at its k-point. A mean splitting is over a mesh of 1,009 k-points that is skewed to keep off the planes where symmetry allows no splitting. The largest splitting found in the top 1 eV of the filled states is 0.088 eV, between 0.00 and +0.09 eV from the Fermi level, at a point near k = (0.33, 0.06, 0.33). Bands are paired in order of energy, which understates a splitting where they cross. By its symmetry, a current is unpolarised in every direction. Here k is in the reciprocal axes of the conventional cell.", "The remaining notes are on the crystal's structure and ground state.", "Its volume ends 15% larger than in the measured structure from which it began, which is beyond the usual error.", "A non-collinear magnetic order, of which none was calculated, is likely to be lower.", "In its magnetic order, a distortion shifts atoms by up to 0.03 Å, which is averaged out in the structure that is given.", "Spin–orbit coupling takes the ground state's density of states at the Fermi level from 1.02 to 1.58 per eV per atom. So large a change may come from a sharp peak, and is then unreliable."]}, "run_times": {"this_property": ["r²SCAN single point with band energies (4 atoms, 1,944 k-points, bands at 504 k-points, spin-polarised): 2.1 min on 16 vCPUs (AMD EPYC).", "r²SCAN single point, 3 runs (spin-polarised): from 83 s (4 atoms, 400 k-points) to 4.9 min (8 atoms, 200 k-points) on 4 vCPUs (AMD EPYC), summing to 7.9 min.", "r²SCAN single point (8 atoms, 200 k-points, spin-polarised): 98 s on 16 vCPUs (AMD EPYC).", "Together these used 92 vCPU-minutes."]}}